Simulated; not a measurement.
{"material": "Ti₂Pd₃ on 3C-SiC(110)", "family": "contacts to silicon carbide", "design": {"semiconductor": "3C-SiC", "face": "(110)", "contact": "Ti2Pd3"}, "name": "Ti₂Pd₃ on 3C-SiC(110)", "semiconductor": "3C-SiC", "semiconductor_face": "(110)", "contact": "Ti2Pd3", "contact_structure": "relaxed from COD 1522188", "contact_space_group": "Cmcm", "spin": "none, so any magnetic order is left out", "terminating_element": null, "segregated_element": null, "method": "Periodic cells of alternating semiconductor and contact, each with two interfaces and its own orientation of the contact, which takes the strain. The learned potential PET-MAD chose each cell's endings and arrangement. Our DFT code then relaxed all but the semiconductor's middle in r²SCAN (PAW, 480 eV). A barrier joins r²SCAN's Fermi level to the bulk's HSE06 band edges through the electrostatic potential in that middle, with spin–orbit coupling in the valence edge. It and the interface energy are means of the cell's two interfaces. The interface energy is against the bulk semiconductor and the strained contact, whose strain energy is the learned potential's, at the chemical potentials given, which are in the middle of any range that is left free, and against the pure element for any added atoms. That with no reservoir has each cell at the potentials that favour it least, of those that the two crystals allow. A relaxation has settled once its forces are under 0.12 eV/Å and the next step promises under 0.03 eV, or once they are under 0.35 eV/Å and two steps have gained under 0.03 eV.", "check_against_measurements": {"summary": "This method failed its comparison with measurements on such contacts. Against 8 published barriers of cleanly laid or reacted contacts on bare 6H-SiC, it was 0.39 eV off (root mean square), and 0.18 eV too high on average. Seven more, on oxygen-covered 3C-SiC, were 0.71 eV too low. Over all 15, the difference between two contacts was 0.51 eV off, which is worse than the 0.41 eV of predicting none, and had the right sign in only 12 of 23 pairs that differ by 0.2 eV or more. Most compounds, and interface energies, are unchecked. The calculated gaps are 0.11 to 0.14 eV under the measured ones in Hara's thesis (Kyoto University). So these values are this method's, and aren't known to be a real contact's.", "properties": {}}, "notes": ["with one cell, the barrier is that of the arrangement found, and another search could give a different one", "every interface is clean and at 0 K; the search lets the outer 3 to 4 Å of each crystal mix, which for a reactive metal can take up most or all of the contact, as that may be only 11 Å thick", "the search is short and can miss the lowest arrangement, and the barriers have no image lowering or band bending", "the k-mesh is shifted to leave out the zone's centre, so states at a band's very edge aren't sampled; a negative barrier means that the Fermi level lies in the band, and its size is rough", "VASP supplied the band edges' small steps from the k-mesh to the true extrema, and the spin–orbit shift"], "electron_barrier_eV": 0.52, "hole_barrier_eV": 1.7, "hse06_band_gap_eV": 2.22, "interface_energy_J_per_m2": 1.55, "interface_energy_with_no_reservoir_J_per_m2": 1.55, "values_are": "means over the cells", "cells_without_a_result": 0, "barrier_standard_error_eV": 0.27, "barrier_standard_error_is": "from the 0.27 eV by which such a contact's cells usually scatter", "chemical_potentials_against_the_elements_eV": {"Si": -0.36, "C": -0.36, "Ti": -0.79, "Pd": -0.52}, "cells": [{"contact_face": "(001)", "contact_strains_percent": [2.4, -2.4], "area_angstrom2": 67.0, "formula": "C60Pd36Si60Ti24", "electron_barrier_eV": 0.52, "hole_barrier_eV": 1.7, "interface_energy_J_per_m2": 1.55, "k_mesh": [4, 4, 1], "largest_force_eV_per_angstrom": 0.107, "relaxation_settled": true, "thickest_mixed_layer_angstrom": 0.0, "contact_atoms": 60, "contact_atoms_over_3.6_angstrom_from_the_semiconductors": 40, "structure_from_the_learned_potential": {"lattice_angstrom": [[-6.157, 4.354, 0.0], [-3.079, -8.707, 0.0], [0.859, -4.009, 32.53]], "species": ["Ti", "Ti", "Pd", "Pd", "Ti", "Ti", "Pd", "Pd", "Pd", "Pd", "Pd", "Pd", "Pd", "Pd", "Ti", "Ti", "Pd", "Ti", "Pd", "Ti", "C", "C", "C", "Si", "Si", "Si", "Si", "C", "Si", "C", "C", "Si", "Si", "C", "Si", "C", "Si", "C", "C", "Si", "Si", "C", "Si", "C", "Si", "C", "Si", "C", "Si", "C", "Si", "C", "Si", "C", "Si", "C", "Si", "C", "Si", "C", "Si", "C", "Si", "C", "Si", "C", "Si", "C", "Si", "C", "Si", "C", "Si", "C", "Si", "C", "Si", "C", "Si", "C", "Si", "C", "Si", "C", "Si", "C", "Si", "C", "Si", "C", "Si", "C", "Si", "C", "Si", "C", "Si", "C", "Si", "C", "Si", "C", "Si", "C", "Si", "C", "Si", "C", "Si", "C", "Si", "C", "Si", "C", "Si", "C", "Si", "C", "Si", "C", "Si", "C", "C", "Si", "C", "Si", "C", "Si", "Si", "C", "C", "Si", "C", "Si", "Si", "Si", "Si", "C", "C", "C", "Ti", "Pd", "Ti", "Pd", "Ti", "Ti", "Pd", "Pd", "Pd", "Pd", "Pd", "Pd", "Pd", "Ti", "Ti", "Pd", "Pd", "Pd", "Ti", "Ti", "Ti", "Ti", "Pd", "Pd", "Ti", "Ti", "Pd", "Pd", "Pd", "Pd", "Ti", "Ti", "Pd", "Pd", "Ti", "Ti", "Pd", "Pd", "Pd", "Pd"], "cartesian_positions_angstrom": [[-6.918, -2.507, -12.901], [-5.402, 1.862, -12.867], [-4.633, -0.712, -12.792], [-1.926, -1.561, -12.863], [-3.832, -3.398, -12.834], [-2.338, 0.987, -12.797], [-3.496, -5.934, -12.893], [-6.176, -5.052, -12.643], [-7.373, 0.1, -12.675], [-8.876, -4.294, -12.612], [-5.273, -2.816, -10.815], [-4.014, 1.347, -10.786], [-8.127, -2.133, -10.753], [-6.621, 2.377, -10.59], [-4.696, -5.34, -10.455], [-3.081, -1.139, -10.446], [-1.193, 0.744, -10.394], [-6.156, -0.303, -10.315], [-2.574, -3.819, -10.175], [-7.672, -4.616, -10.105], [-6.15, -5.456, -8.55], [-6.062, 3.223, -8.501], [-3.159, -5.394, -8.487], [-4.564, 2.071, -8.459], [-4.666, -2.129, -8.463], [-1.533, -2.175, -8.423], [-7.716, -2.043, -8.435], [-3.078, -1.103, -8.415], [-4.633, -6.583, -8.363], [-6.169, -1.012, -8.373], [-7.698, -3.267, -6.985], [-6.157, -4.36, -6.996], [-9.215, -4.38, -6.978], [-4.644, -3.26, -6.952], [-3.104, -4.329, -6.954], [-1.542, -3.265, -6.904], [-3.079, -0.04, -6.911], [-4.595, 1.055, -6.893], [-1.536, 1.03, -6.888], [-6.159, 0.022, -6.878], [-4.629, -2.181, -5.385], [-6.152, -5.431, -5.418], [-4.606, 2.187, -5.38], [-6.163, -1.091, -5.371], [-1.539, -2.17, -5.371], [-3.081, -5.436, -5.408], [-4.614, -6.527, -5.377], [-3.083, -1.102, -5.371], [-7.7, -2.178, -5.398], [-6.148, 3.267, -5.407], [-3.079, 0.0, -3.848], [-4.618, -3.265, -3.848], [-6.157, -4.354, -3.848], [-4.618, 1.088, -3.848], [0.0, 0.0, -3.848], [-1.539, -3.265, -3.848], [-3.079, -4.354, -3.848], [-1.539, 1.088, -3.848], [-6.157, 0.0, -3.848], [-7.696, -3.265, -3.848], [-4.618, -6.531, -2.309], [-3.079, -1.088, -2.309], [-4.618, -2.177, -2.309], [-6.157, -5.442, -2.309], [-7.696, -2.177, -2.309], [-6.157, 3.265, -2.309], [-1.539, -2.177, -2.309], [-3.079, -5.442, -2.309], [-4.618, 2.177, -2.309], [-6.157, -1.088, -2.309], [-3.079, -4.354, -0.77], [-1.539, 1.088, -0.77], [-3.079, 0.0, -0.77], [-4.618, -3.265, -0.77], [-6.157, 0.0, -0.77], [-7.696, -3.265, -0.77], [0.0, 0.0, -0.77], [-1.539, -3.265, -0.77], [-6.157, -4.354, -0.77], [-4.618, 1.088, -0.77], [-1.539, -2.177, 0.77], [-3.079, -5.442, 0.77], [-4.618, -6.531, 0.77], [-3.079, -1.088, 0.77], [-4.618, 2.177, 0.77], [-6.157, -1.088, 0.77], [-7.696, -2.177, 0.77], [-6.157, 3.265, 0.77], [-4.618, -2.177, 0.77], [-6.157, -5.442, 0.77], [0.0, 0.0, 2.309], [-1.539, -3.265, 2.309], [-3.079, -4.354, 2.309], [-1.539, 1.088, 2.309], [-6.157, -4.354, 2.309], [-4.618, 1.088, 2.309], [-6.157, 0.0, 2.309], [-7.696, -3.265, 2.309], [-3.079, 0.0, 2.309], [-4.618, -3.265, 2.309], [-7.696, -2.177, 3.848], [-6.157, 3.265, 3.848], [-1.539, -2.177, 3.848], [-3.079, -5.442, 3.848], [-4.618, -2.177, 3.848], [-6.157, -5.442, 3.848], [-4.618, 2.177, 3.848], [-6.157, -1.088, 3.848], [-4.618, -6.531, 3.848], [-3.079, -1.088, 3.848], [-6.156, 0.006, 5.372], [-7.7, -3.26, 5.406], [0.004, 0.003, 5.376], [-1.544, -3.279, 5.371], [-3.067, 0.009, 5.382], [-4.624, -3.269, 5.37], [-6.162, -4.356, 5.399], [-4.609, 1.09, 5.408], [-3.09, -4.358, 5.385], [-1.536, 1.098, 5.417], [-4.62, -2.158, 6.879], [-6.154, 3.206, 6.887], [-3.057, -1.123, 6.894], [-1.54, -2.217, 6.912], [-6.159, -1.091, 6.904], [-7.721, -2.155, 6.952], [-3.104, -5.439, 6.948], [-4.598, 2.149, 6.983], [-4.62, -6.537, 6.995], [-6.161, -5.444, 6.987], [-4.628, -3.194, 8.374], [-6.172, 4.309, 8.356], [-1.538, -3.284, 8.414], [-6.153, -0.003, 8.425], [-6.177, -4.222, 8.443], [-3.125, -4.309, 8.46], [-3.024, -0.112, 8.465], [-7.774, -3.216, 8.484], [-4.527, 1.041, 8.51], [-4.611, -7.632, 8.548], [-3.049, 1.92, 10.104], [-7.198, -1.637, 10.17], [-4.609, -2.462, 10.313], [-5.803, 2.923, 10.367], [-1.534, -3.287, 10.448], [-3.159, -7.497, 10.452], [-5.101, 0.213, 10.609], [-6.576, -4.306, 10.765], [-2.476, -0.812, 10.79], [-3.734, -4.983, 10.807], [-4.261, 2.331, 12.619], [-5.811, -1.99, 12.642], [-4.685, -7.249, 12.615], [-0.74, -1.082, 12.771], [-2.235, -5.45, 12.807], [-3.105, -2.866, 12.791], [-8.098, -3.654, 12.882], [-6.521, 0.696, 12.913], [-3.813, -0.18, 12.882], [-5.302, -4.568, 12.924], [-3.104, -7.362, 15.112], [-1.529, -3.025, 15.151], [-2.166, -0.277, 15.052], [-3.695, -4.636, 15.121], [-3.019, 2.217, 15.076], [-4.549, -2.135, 15.103], [-4.92, 0.465, 15.182], [-6.463, -3.877, 15.142], [-5.647, 3.147, 15.052], [-7.177, -1.204, 15.093], [-3.795, -0.188, 17.445], [-5.339, -4.536, 17.414], [-8.079, -3.699, 17.405], [-6.514, 0.666, 17.478], [-0.803, -1.083, 17.373], [-2.318, -5.437, 17.401], [-4.676, -7.303, 17.44], [-3.13, -2.927, 17.449], [-4.261, 2.335, 17.373], [-5.81, -2.026, 17.401]]}, "structure_relaxed_in_r2scan": {"lattice_angstrom": [[-6.157, 4.354, 0.0], [-3.079, -8.707, 0.0], [0.832, -4.061, 32.479]], "species": ["Ti", "Ti", "Pd", "Pd", "Ti", "Ti", "Pd", "Pd", "Pd", "Pd", "Pd", "Pd", "Pd", "Pd", "Ti", "Ti", "Pd", "Ti", "Pd", "Ti", "C", "C", "C", "Si", "Si", "Si", "Si", "C", "Si", "C", "C", "Si", "Si", "C", "Si", "C", "Si", "C", "C", "Si", "Si", "C", "Si", "C", "Si", "C", "Si", "C", "Si", "C", "Si", "C", "Si", "C", "Si", "C", "Si", "C", "Si", "C", "Si", "C", "Si", "C", "Si", "C", "Si", "C", "Si", "C", "Si", "C", "Si", "C", "Si", "C", "Si", "C", "Si", "C", "Si", "C", "Si", "C", "Si", "C", "Si", "C", "Si", "C", "Si", "C", "Si", "C", "Si", "C", "Si", "C", "Si", "C", "Si", "C", "Si", "C", "Si", "C", "Si", "C", "Si", "C", "Si", "C", "Si", "C", "Si", "C", "Si", "C", "Si", "C", "Si", "C", "C", "Si", "C", "Si", "C", "Si", "Si", "C", "C", "Si", "C", "Si", "Si", "Si", "Si", "C", "C", "C", "Ti", "Pd", "Ti", "Pd", "Ti", "Ti", "Pd", "Pd", "Pd", "Pd", "Pd", "Pd", "Pd", "Ti", "Ti", "Pd", "Pd", "Pd", "Ti", "Ti", "Ti", "Ti", "Pd", "Pd", "Ti", "Ti", "Pd", "Pd", "Pd", "Pd", "Ti", "Ti", "Pd", "Pd", "Ti", "Ti", "Pd", "Pd", "Pd", "Pd"], "cartesian_positions_angstrom": [[-6.916, -2.481, -12.867], [-5.383, 1.886, -12.844], [-4.622, -0.731, -12.813], [-1.947, -1.569, -12.822], [-3.834, -3.389, -12.802], [-2.332, 0.991, -12.766], [-3.52, -5.916, -12.854], [-6.16, -5.027, -12.584], [-7.353, 0.108, -12.674], [-8.853, -4.288, -12.588], [-5.282, -2.806, -10.792], [-4.038, 1.297, -10.764], [-8.14, -2.136, -10.722], [-6.595, 2.362, -10.573], [-4.696, -5.353, -10.448], [-3.067, -1.122, -10.412], [-1.195, 0.7, -10.355], [-6.162, -0.325, -10.302], [-2.576, -3.815, -10.179], [-7.617, -4.613, -10.11], [-6.156, -5.463, -8.553], [-6.087, 3.233, -8.488], [-3.147, -5.419, -8.488], [-4.591, 2.064, -8.488], [-4.666, -2.138, -8.469], [-1.547, -2.192, -8.425], [-7.693, -2.044, -8.431], [-3.086, -1.116, -8.393], [-4.63, -6.609, -8.38], [-6.159, -1.012, -8.358], [-7.696, -3.275, -6.975], [-6.153, -4.366, -6.997], [-9.225, -4.375, -6.976], [-4.638, -3.268, -6.952], [-3.1, -4.336, -6.965], [-1.543, -3.268, -6.893], [-3.086, -0.032, -6.911], [-4.6, 1.069, -6.9], [-1.541, 1.038, -6.884], [-6.157, 0.03, -6.881], [-4.628, -2.18, -5.394], [-6.154, -5.433, -5.409], [-4.609, 2.189, -5.387], [-6.16, -1.089, -5.369], [-1.542, -2.169, -5.375], [-3.082, -5.438, -5.404], [-4.616, -6.525, -5.379], [-3.086, -1.097, -5.368], [-7.698, -2.175, -5.401], [-6.152, 3.269, -5.398], [-3.079, 0.0, -3.848], [-4.618, -3.265, -3.848], [-6.157, -4.354, -3.848], [-4.618, 1.088, -3.848], [0.0, 0.0, -3.848], [-1.539, -3.265, -3.848], [-3.079, -4.354, -3.848], [-1.539, 1.088, -3.848], [-6.157, 0.0, -3.848], [-7.696, -3.265, -3.848], [-4.618, -6.531, -2.309], [-3.079, -1.088, -2.309], [-4.618, -2.177, -2.309], [-6.157, -5.442, -2.309], [-7.696, -2.177, -2.309], [-6.157, 3.265, -2.309], [-1.539, -2.177, -2.309], [-3.079, -5.442, -2.309], [-4.618, 2.177, -2.309], [-6.157, -1.088, -2.309], [-3.079, -4.354, -0.77], [-1.539, 1.088, -0.77], [-3.079, 0.0, -0.77], [-4.618, -3.265, -0.77], [-6.157, 0.0, -0.77], [-7.696, -3.265, -0.77], [0.0, 0.0, -0.77], [-1.539, -3.265, -0.77], [-6.157, -4.354, -0.77], [-4.618, 1.088, -0.77], [-1.539, -2.177, 0.77], [-3.079, -5.442, 0.77], [-4.618, -6.531, 0.77], [-3.079, -1.088, 0.77], [-4.618, 2.177, 0.77], [-6.157, -1.088, 0.77], [-7.696, -2.177, 0.77], [-6.157, 3.265, 0.77], [-4.618, -2.177, 0.77], [-6.157, -5.442, 0.77], [0.0, 0.0, 2.309], [-1.539, -3.265, 2.309], [-3.079, -4.354, 2.309], [-1.539, 1.088, 2.309], [-6.157, -4.354, 2.309], [-4.618, 1.088, 2.309], [-6.157, 0.0, 2.309], [-7.696, -3.265, 2.309], [-3.079, 0.0, 2.309], [-4.618, -3.265, 2.309], [-7.696, -2.177, 3.848], [-6.157, 3.265, 3.848], [-1.539, -2.177, 3.848], [-3.079, -5.442, 3.848], [-4.618, -2.177, 3.848], [-6.157, -5.442, 3.848], [-4.618, 2.177, 3.848], [-6.157, -1.088, 3.848], [-4.618, -6.531, 3.848], [-3.079, -1.088, 3.848], [-6.16, 0.009, 5.376], [-7.7, -3.26, 5.404], [0.001, 0.006, 5.38], [-1.546, -3.273, 5.369], [-3.07, 0.013, 5.388], [-4.621, -3.266, 5.37], [-6.16, -4.352, 5.402], [-4.613, 1.094, 5.401], [-3.088, -4.356, 5.394], [-1.537, 1.099, 5.41], [-4.618, -2.146, 6.882], [-6.16, 3.219, 6.888], [-3.063, -1.105, 6.902], [-1.547, -2.206, 6.912], [-6.161, -1.09, 6.894], [-7.718, -2.158, 6.964], [-3.099, -5.443, 6.951], [-4.608, 2.158, 6.98], [-4.615, -6.54, 6.998], [-6.158, -5.449, 6.978], [-4.62, -3.19, 8.361], [-6.173, 4.282, 8.385], [-1.546, -3.288, 8.395], [-6.166, -0.01, 8.426], [-6.156, -4.22, 8.441], [-3.124, -4.314, 8.469], [-3.054, -0.113, 8.494], [-7.766, -3.238, 8.489], [-4.551, 1.059, 8.496], [-4.621, -7.636, 8.557], [-2.978, 1.926, 10.112], [-7.186, -1.619, 10.166], [-4.61, -2.484, 10.298], [-5.8, 2.893, 10.352], [-1.519, -3.277, 10.415], [-3.137, -7.504, 10.453], [-5.057, 0.208, 10.591], [-6.586, -4.297, 10.741], [-2.5, -0.866, 10.769], [-3.735, -4.976, 10.79], [-4.236, 2.34, 12.611], [-5.792, -1.991, 12.638], [-4.682, -7.255, 12.558], [-0.739, -1.074, 12.75], [-2.235, -5.433, 12.781], [-3.081, -2.859, 12.8], [-8.123, -3.609, 12.85], [-6.528, 0.711, 12.872], [-3.813, -0.177, 12.863], [-5.306, -4.565, 12.886], [-3.109, -7.398, 15.099], [-1.517, -3.066, 15.124], [-2.173, -0.304, 15.05], [-3.691, -4.677, 15.093], [-3.034, 2.172, 15.055], [-4.549, -2.188, 15.08], [-4.914, 0.4, 15.167], [-6.449, -3.932, 15.121], [-5.672, 3.109, 15.033], [-7.197, -1.243, 15.062], [-3.791, -0.171, 17.434], [-5.331, -4.518, 17.394], [-8.09, -3.659, 17.385], [-6.523, 0.694, 17.47], [-0.801, -1.065, 17.361], [-2.301, -5.412, 17.373], [-4.673, -7.296, 17.421], [-3.122, -2.917, 17.409], [-4.244, 2.352, 17.345], [-5.787, -2.007, 17.367]]}}], "run_times": ["structure search with the learned potential PET-MAD (180 atoms): 1,027 s on 16 vCPUs (AMD EPYC).", "r²SCAN relaxation in our DFT code (180 atoms): 186 s on 16 vCPUs (AMD EPYC).", "r²SCAN single point in our DFT code (180 atoms): 666 s on 16 vCPUs (AMD EPYC)."]}